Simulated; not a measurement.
{"formula": "C2H5N2Cl", "space_group": "Cmc2_1", "property": "spin–orbit splittings at the band edges", "method": {"name": "r²SCAN with spin–orbit coupling", "program": "dft", "known_error": "In our tests on 11 semiconductors with no atom heavier than tellurium, r²SCAN's split-off energies were typically 5% under the measured ones (in Carrier and Wei, arXiv:cond-mat/0403409), while its gaps are usually too narrow, and its spin splittings have had only one test against measurement (Sakano et al., arXiv:1205.3005)."}, "notes": ["The bands, and so the gap, were made self-consistent with spin–orbit coupling, with no atom moved.", "Coordinates of k are in the reciprocal axes of the conventional cell.", "The remaining notes are on the crystal's structure and ground state.", "In a crystal of molecules, the gap in r²SCAN+rVV10 was typically 35 to 45% narrower than by G₀W₀ in our tests."], "structure": {"cell": {"a": 5.019, "b": 9.057, "c": 9.178}, "sites": [["C", "4a", 0, 0.0407, 0], ["C", "4a", 0, 0.1193, 0.4913], ["H", "4a", 0, 0.2988, 0.6378], ["H", "8b", 0.1695, 0.1481, 0.6944], ["H", "8b", 0.1788, 0.1547, 0.4335], ["N", "4a", 0, 0.1679, 0.0033], ["N", "4a", 0, 0.1844, 0.6393], ["Cl", "4a", 0, 0.4838, 0.2517]], "relaxed_in": "r²SCAN+rVV10", "starting_structure": "a measured one from the Crystallography Open Database"}, "values": {"r²SCAN_gap_without_the_coupling_eV": 5.28, "r²SCAN_gap_with_the_coupling_eV": 5.27, "valence_top_at": "near k = (0.48, 0.44, 0)", "conduction_bottom_at": "near k = (0, 0.23, 0.02)", "valence_spin_splitting_meV": 2, "valence_spin_splitting_coefficient_α_eV_Å": "under 0.05", "conduction_spin_splitting_meV": 1}, "ground_state": {"method": "r²SCAN+rVV10", "program": "dft", "energy_above_hull_meV_per_atom": 218, "magnetic_order": "none"}, "notes_on_the_results": {"notes": ["Without the coupling, neither edge is a threefold level that lies clear of the other bands, so no split-off energy is given.", "Spins at the valence edge: the band's two branches lie 2.2 meV apart. The edge lies 0.051 Å⁻¹ from the zone-boundary point k = (0.5, 0.5, 0), where time reversal makes them meet, and under 1 meV higher than the band there. Near that point they have no splitting that is linear in k, or one with a coefficient under 0.05 eV Å. The fit gives about 0.034, which is too small to be resolved here.", "Spins at the conduction edge: the band's two branches lie within 1 meV of each other. The edge lies 0.160 Å⁻¹ from Γ, where time reversal makes them meet, and 58 meV lower than the band there. That is more than the splitting, so the edge has been moved by something else, and no linear coefficient describes it.", "The remaining notes are on the crystal's structure and ground state.", "Its volume ends 7% smaller than in the measured structure from which it began. The calculation leaves out thermal and zero-point expansion.", "The crystal's relaxation began in space group P2_1 with 20 atoms in the primitive cell, and ended within 0.03 Å of the higher symmetry of space group Cmc2_1."]}, "run_times": {"this_property": ["r²SCAN single point (20 atoms, 48 k-points): 10 s on 4 vCPUs (AMD EPYC).", "r²SCAN single point (20 atoms, 168 k-points): 9 s on 16 vCPUs (AMD EPYC).", "r²SCAN single point with band energies, 2 runs (20 atoms, 48 k-points): 6 s (bands at 43 k-points) and 9 s (bands at 87 k-points) on 16 vCPUs (AMD EPYC).", "r²SCAN single point with band energies (20 atoms, 48 k-points, bands at 17 k-points): 10 s on 4 vCPUs (AMD EPYC).", "r²SCAN+SOC single point with band energies (20 atoms, 48 k-points, with a search for the band edges over many further k-points): 31 s on 16 vCPUs (AMD EPYC).", "Together these used 16 vCPU-minutes."]}}